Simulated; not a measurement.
{"formula": "Rb3UF8", "space_group": "I4/mmm", "property": "band gap", "method": {"name": "HSE06, without phonons or spin–orbit coupling", "program": "dft", "known_error": "We have no test on such magnets, and in our tests on four magnetic dioxides of actinides HSE06 missed the measured gap by 0.3 eV on average."}, "notes": ["Spin–orbit coupling, which is left out, splits a partly filled f shell, and may change this gap markedly.", "The remaining notes are on the crystal's structure and ground state.", "The ground state's moments on uranium are the spins alone, without the orbital moments that spin–orbit coupling brings. The real moments on uranium, and their order, may be quite different, or they may vanish.", "r²SCAN+U can choose the wrong magnetic order, or give one to a crystal that really has none."], "caution": "The crystal's structure or ground state is in some doubt; see the notes after the results.", "structure": {"cell": {"a": 6.163, "c": 12.165}, "sites": [["Rb", "2a", 0, 0, 0], ["Rb", "4d", 0, 0.5, 0.25], ["U", "2b", 0, 0, 0.5], ["F", "16m", 0.2062, 0.2062, 0.3952]], "relaxed_in": "r²SCAN+U (U = 1 eV on uranium)", "starting_structure": "a calculated one from the Alexandria database"}, "values": {"band_gap_eV": 3.4, "gap_type": "direct", "valence_top_at": "Γ", "conduction_bottom_at": "Γ", "least_direct_gap_eV": 3.4, "band_gap_with_spin_orbit_eV": null, "sizes_of_the_largest_moments_within_atomic_spheres_μB": {"U": 0.88}}, "ground_state": {"method": "r²SCAN+U", "program": "dft", "energy_above_hull_meV_per_atom": 0, "band_gap_eV": 1.7, "band_gap_with_spin_orbit_eV": 1.41, "magnetic_order": "ferromagnetic", "kind_of_order_is_decided_in_this_method": false}, "notes_on_the_results": {"notes": ["Both edges belong to the majority spin.", "HSE06 with spin–orbit coupling isn't set up here for magnets. The change that the coupling makes in r²SCAN+U would leave a gap of 3.11 eV, but what it does to this partly filled shell there needn't hold in HSE06.", "The remaining notes are on the crystal's structure and ground state.", "The magnetic order is undecided, since the lowest states are too close to rank with confidence."]}, "run_times": {"this_property": ["HSE06 single point with band energies, 2 runs (12 atoms, 32 k-points, bands at 6 k-points, spin-polarised): 2.0 to 2.1 min each on 16 vCPUs (Intel Xeon).", "PBEsol+U single point, 2 runs (12 atoms, 16 k-points, spin-polarised): 5 s each on 4 vCPUs (AMD EPYC).", "PBEsol+U search for the lowest filling of the orbitals (12 atoms, 16 k-points, spin-polarised, light settings): 26 s on 4 vCPUs (Intel Xeon).", "Together these used 67 vCPU-minutes."]}}